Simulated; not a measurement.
{"formula": "Ba2UNpS6", "space_group": "P2_1/c", "property": "orbital make-up of the electronic states", "method": {"name": "r²SCAN+rVV10, with Löwdin's projections of the states", "program": "our DFT code", "known_error": "In our tests on 61 crystals, our DFT code and VASP agreed within 0.05 eV on a centre and 1 point on a share nine times in ten, but another choice of orbitals often changes a share by 10 to 60% of itself, and typically moves a centre by 0.1 eV, or by 0.3 for an early metal's d and 0.7 for a metal's p."}, "notes": ["Our DFT code projects the states on free atoms' orbitals, made orthogonal by Löwdin's method, and our own script averages over energy, so counts and shares are approximate.", "A shell's centre is the mean energy of the middle 80% of its filled states, over all its element's atoms, and its marks are the means around their 10% and 90% points. Its count includes its share of the bonds, so a formally empty shell has one too.", "Energies are from the valence-band top, and states are counted down to −12 eV, or −17 for Ba 5p, U 6d, Np 6d and S 3p. A shell may have gaps between its marks, so its centre is a mean and needn't be a level. Weight in a distant band can pull a mark far out, and the centre too.", "In reality the 5f states of U and Np are much changed by spin–orbit coupling and by correlation, which are left out, so their figures are only a rough guide.", "The shares of the highest filled and the lowest empty state are means over any states that are degenerate with them. Those within 0.3 eV can differ, since a flatter band nearby can outweigh that state.", "The rest of the states lies in shells that aren't named, such as most elements' outer s, or in no orbital, as between the atoms. Most metals' empty p shells aren't projected on, so their neighbours' counts and shares take in part of that weight.", "The empty d shell of Ba is projected on for the shares, and not for the counts.", "The d shells of Ba, U and Np are wide enough to take in part of the neighbours' states, so their weight in the filled states can be too high.", "These states are calculated without spin–orbit coupling, which would split Ba 5p.", "The remaining notes are on the crystal's structure and ground state.", "A partly filled 5f shell has several states in r²SCAN, and a calculation can end in one that is up to 0.1 eV per atom above the lowest, with another gap and another ranking of the magnetic orders.", "The ground state's moments on uranium and neptunium are the spins alone, without the orbital moments that spin–orbit coupling brings. The real moments on uranium and neptunium, and their order, may be quite different, or they may vanish.", "r²SCAN puts the filled 5f levels of uranium and neptunium too high and the empty ones too low, so the real gap may be much wider than r²SCAN's.", "The ground state's two gaps alone don't show whether spin–orbit coupling has inverted the bands.", "With spin–orbit coupling a gap in r²SCAN+rVV10 is usually too narrow, unless the bands are inverted, so it needn't be nearer the real one than the gap without.", "r²SCAN+rVV10 can choose the wrong magnetic order, or give one to a crystal that really has none."], "values": {"filled_shells": {"Ba 5p": {"electrons_per_atom": 6.0, "centre_eV": -13.17, "lower_mark_eV": -13.7, "upper_mark_eV": -12.0}, "U 6d": {"electrons_per_atom": 2.7, "centre_eV": null, "lower_mark_eV": null, "upper_mark_eV": -2.8}, "U 5f": {"electrons_per_atom": 2.8, "centre_eV": -1.67, "lower_mark_eV": -3.0, "upper_mark_eV": -0.6}, "Np 6d": {"electrons_per_atom": 2.1, "centre_eV": null, "lower_mark_eV": null, "upper_mark_eV": -2.5}, "Np 5f": {"electrons_per_atom": 4.2, "centre_eV": -0.53, "lower_mark_eV": -2.4, "upper_mark_eV": -0.1}, "S 3p": {"electrons_per_atom": 4.7, "centre_eV": -2.83, "lower_mark_eV": -4.1, "upper_mark_eV": -1.8}}, "shares_within_0.3_eV_of_the_valence_band_top_percent": {"Np 5f": 80, "S 3p": 8, "U 5f": 8, "Ba 5d": 1, "U 6d": 1, "the rest": 2}, "shares_within_0.3_eV_of_the_conduction_band_bottom_percent": {"U 5f": 68, "S 3p": 13, "Np 6d": 6, "Np 5f": 6, "Ba 5d": 3, "U 6d": 1, "the rest": 4}, "shares_of_the_highest_filled_state_percent": {"Np 5f": 79, "S 3p": 17, "Ba 5d": 2, "U 6d": 1, "the rest": 2}, "shares_of_the_lowest_empty_state_percent": {"U 5f": 77, "Np 6d": 8, "S 3p": 8, "Ba 5d": 2, "the rest": 5}, "other_spins_edge_below_the_valence_band_top_eV": 1.51, "other_spins_edge_above_the_conduction_band_bottom_eV": 0.73, "top_and_bottom_have_opposite_spins": false}, "structure": {"cell": {"a": 7.192, "b": 7.489, "c": 12.602, "beta": 124.76}, "sites": [["Ba", "4e", 0.2337, 0.0639, 0.7507], ["U", "2a", 0, 0, 0], ["Np", "2d", 0.5, 0, 0.5], ["S", "4e", 0.1457, 0.2071, 0.4525], ["S", "4e", 0.2502, 0.6953, 0.455], ["S", "4e", 0.3333, 0.0217, 0.2442]], "relaxed_in": "r²SCAN+rVV10", "starting_structure": "a calculated one from the Alexandria database"}, "ground_state": {"method": "r²SCAN+rVV10", "program": "our DFT code", "energy_above_hull_meV_per_atom": 0, "magnetic_order": "ferromagnetic"}, "notes_on_the_results": {"notes": ["Part of U 6d lies far down, among the s bands, which pull its lower mark down to −12.8 eV, and can pull its centre too, which comes out at −5.29 eV, so neither is given as a value.", "Part of Np 6d lies far down, among the s bands, which pull its lower mark down to −12.7 eV, and can pull its centre too, which comes out at −4.97 eV, so neither is given as a value.", "The highest energy at which Ba 5p holds most of the states is −12.98 eV, with no empty range between that and the next filled states."]}, "run_times": {"this_property": ["Our DFT code, r²SCAN+rVV10 single point with density of states, 2 runs (20 atoms, 48 k-points, 384-point k-mesh for the density of states, spin-polarised): 5.7 to 7.1 min each on 16 vCPUs (AMD EPYC).", "Of these, the runs added for the analysis of the shells (methods run: r²SCAN+rVV10) used 1.9 vCPU-hours.", "Of these, the runs added for the analysis of the band edges (methods run: r²SCAN+rVV10) used 91 vCPU-minutes.", "A calculation may also rest on runs that weren't added for it."]}}